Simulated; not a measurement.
{"formula": "ScFeRh14", "space_group": "P4/mmm", "property": "orbital make-up of the electronic states", "method": {"name": "r²SCAN, with Löwdin's projections of the states", "program": "our DFT code", "known_error": "In our tests on 61 crystals, our DFT code and VASP agreed within 0.05 eV on a centre and 1 point on a share nine times in ten, but another choice of orbitals often changes a share by 10 to 60% of itself, and typically moves a centre by 0.1 eV, or by 0.3 for an early metal's d and 0.7 for a metal's p."}, "notes": ["Our DFT code projects the states on free atoms' orbitals, made orthogonal by Löwdin's method, and our own script averages over energy, so counts and shares are approximate.", "A shell's centre is the mean energy of the middle 80% of its filled states, over all its element's atoms, and its marks are the means around their 10% and 90% points. Its count includes its share of the bonds, so a formally empty shell has one too.", "Energies are from the Fermi level, and states are counted down to −12 eV, or −17 for Sc 3d. A shell may have gaps between its marks, so its centre is a mean and needn't be a level. Weight in a distant band can pull a mark far out, and the centre too.", "Densities of states are of both spins, and are converged to about 5%, except beside narrow peaks and in dips. Those at the Fermi level are averaged over about 0.1 eV, so beside a steep edge they take in its tail.", "The rest of the states lies in shells that aren't named, such as most elements' outer s, or in no orbital, as between the atoms. Most metals' empty p shells aren't projected on, so their neighbours' counts and shares take in part of that weight.", "The d shell of Sc is wide enough to take in part of the neighbours' states, so its weight in the filled states and at the Fermi level can be too high.", "The remaining notes are on the crystal's structure and ground state.", "r²SCAN puts the magnetic metals Cr, Fe and Co too low in energy beside many of their compounds, so one that has been made can seem unstable, most of all where that element is among its competing phases.", "r²SCAN can give a metal moments that are too large, or that the real one lacks, and can choose the wrong order."], "structure": {"cell": {"a": 5.386, "c": 7.687}, "sites": [["Sc", "1a", 0, 0, 0], ["Fe", "1c", 0.5, 0.5, 0], ["Rh", "1b", 0, 0, 0.5], ["Rh", "1d", 0.5, 0.5, 0.5], ["Rh", "2e", 0, 0.5, 0.5], ["Rh", "2f", 0, 0.5, 0], ["Rh", "8r", 0.2529, 0.2529, 0.2542]], "relaxed_in": "r²SCAN", "starting_structure": "a calculated one from the Alexandria database"}, "values": {"filled_shells": {"Sc 3d": {"electrons_per_atom": 1.8, "centre_eV": -2.7, "lower_mark_eV": -5.0, "upper_mark_eV": -0.6}, "Fe 3d": {"electrons_per_atom": 6.4, "centre_eV": -3.7, "lower_mark_eV": -5.3, "upper_mark_eV": -1.0}, "Rh 4d": {"electrons_per_atom": 8.2, "centre_eV": -2.95, "lower_mark_eV": -5.3, "upper_mark_eV": -0.7}}, "states_at_the_fermi_level_per_eV_per_atom": 1.08, "mean_states_per_eV_per_atom_in_ranges_from_the_fermi_level": {"−1.5 to 0 eV": 1.34, "−0.3 to 0 eV": 1.04, "0 to 0.3 eV": 1.16, "0 to 1.5 eV": 0.96}, "shares_at_the_fermi_level_percent": {"Rh 4d": 90, "Fe 3d": 3, "Sc 3d": 2, "the rest": 6}, "states_at_the_fermi_level_per_eV_per_atom_of_its_element": {"Sc 3d": 0.29, "Fe 3d": 0.51, "Rh 4d": 1.1}}, "ground_state": {"method": "r²SCAN", "program": "our DFT code", "energy_above_hull_meV_per_atom": 45, "magnetic_order": "antiferromagnetic"}, "notes_on_the_results": {"notes": ["Within 1.5 eV of the Fermi level the density of states, per eV and atom and averaged over about 0.1 eV, is highest (1.77) at −1.30 eV. Within 1.5 eV of the Fermi level it is lowest (0.42) at the upper end of that range."]}, "run_times": {"this_property": ["Our DFT code, r²SCAN single point with density of states (32 atoms, 5×5×5 k-mesh, 9×9×9 k-mesh for the density of states, spin-polarised): 3.6 min on 16 vCPUs (Intel Xeon)."]}}